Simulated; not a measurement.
{"formula": "HfZrO4", "space_group": "P2_1", "property": "a dopant's or impurity's charge states, levels and formation energy", "of": {"defect": "Ti on Hf's site"}, "series": ["Guests on Hf's site in HfZrO4 (P2_1)", "Ti on Hf's site in different crystals"], "results": {"r²SCAN": {"method": {"name": "r²SCAN supercell at one k-point, searched from several starting structures in PBEsol, corrected for its size, and set against HSE06's band edges, with the energies of the states that are stable or nearly so from a larger supercell of 192 atoms", "program": "VASP 6.6.1 for the supercells and the alignment of the band edges, and our DFT code for the host's permittivities, gap in HSE06 and competing phases, with our own scripts for the search, the relaxations and the size correction", "known_error": "As it's run here, against 45 measured levels of 3d metals on a site (19 in Si or Ge), this method was 0.21 eV off on average, or 17% of the gap (101% at worst), and mostly too high, where guessing mid-gap is 24% off. Any that it didn't find in the gap (8) count as at its edge. That missed our pass mark, since it often mistook the change from one guest to another. As it's run here, 30 levels of 3d metals were 0.19 eV from measured ones on average, or 22% of their mean depth, and mostly too high. Any that it didn't find in the gap (1) count as at its edge. The tests of the method as it's run here weren't blind: the calculation, and our rules for which values count, were refined after results on those cases had been seen, though nothing was fitted to them. With earlier builds and no larger supercell, a blind test passed our mark on 28 levels of Ti to Cu, nearly all in tetrahedral semiconductors, whose depths were 0.18 eV from measured ones on average (21% of the mean depth), though both in gaps of over 3.5 eV were 0.8 eV too high. Formation energies were checked only for 8 interstitial 3d metals in Si, and were 0.43 eV (16%) from measured ones on average, and mostly too low.", "formation_energies": "They are VASP's, all lowered by 0.34 eV, which is our DFT code's difference from it on single points at a charge of 0, each with its own elements. That is because VASP's PAW files here are lighter. At a charge of −4 the shifted energy still lies about 0.13 eV below our DFT code's. The codes' difference can change with the guest's valence and bonds, so at another charge most of that shift may not apply."}, "values": {"host_band_gap_in_HSE06_eV": 5.71, "stable_charges": [2, 0, -1, -2, -4], "further_charges_may_be_stable": true, "transition_levels": [{"charges": "+2/0", "above_valence_band_eV": 0.82, "below_conduction_band_eV": 4.89}, {"charges": "0/-1", "above_valence_band_eV": 3.99, "below_conduction_band_eV": 1.72}, {"charges": "-1/-2", "above_valence_band_eV": 4.89, "below_conduction_band_eV": 0.82}, {"charges": "-2/-4", "above_valence_band_eV": 5.55, "below_conduction_band_eV": 0.16}], "formation_energy_with_fermi_level_at_valence_band_top_eV": {"+2": -1.15, "0": 0.49, "-1": 4.48, "-2": 9.37, "-3": 14.96, "-4": 20.46}, "formation_energy_with_fermi_level_in_mid_gap_eV": 0.49, "growth_for_these_energies": {"favours_the_defect": "most", "chemical_potentials_from_elements_at_0_K_eV": {"Ti": -7.8, "Hf": -9.21}, "in_equilibrium_with": ["the phases into which the crystal would decompose, in its place", "solid TiO₂ from the Materials Project", "solid HfO₂ from the Materials Project"]}, "unpaired_electrons": {"+2": 0, "0": 0, "-1": 1, "-2": 2, "-4": null}, "capture_of_a_carrier": {"charge_before": -1, "captures": "hole", "zero_phonon_line_eV": 3.99, "relaxation_energy_eV": 0.89, "mean_phonon_energy_meV": 71, "huang_rhys_factor": 12.6, "classical_barrier_to_nonradiative_capture_eV": 2.68, "emission_peak_if_radiative_eV": 3.1, "emission_width_at_300_K_eV": 0.63}}, "bader_charges": {"method": "Bader's partition of r²SCAN's density in our DFT code, on VASP's structures and spins, in units of e. They are usually much smaller than formal charges.", "by_the_cell's_charge": {"+2": {"guest": 2.34, "atom_that_it_replaces": 2.74, "nearest_neighbours": [{"element": "O", "count": 7, "mean_charge": -1.13, "in_the_perfect_crystal": -1.36}]}, "0": {"guest": 2.36, "atom_that_it_replaces": 2.74, "nearest_neighbours": [{"element": "O", "count": 6, "mean_charge": -1.3, "in_the_perfect_crystal": -1.36}]}, "−1": {"guest": 2.06, "atom_that_it_replaces": 2.74, "nearest_neighbours": [{"element": "O", "count": 7, "mean_charge": -1.34, "in_the_perfect_crystal": -1.36}]}, "−2": {"guest": 1.74, "atom_that_it_replaces": 2.74, "nearest_neighbours": [{"element": "O", "count": 7, "mean_charge": -1.36, "in_the_perfect_crystal": -1.36}]}, "−4": {"guest": 1.39, "atom_that_it_replaces": 2.74, "nearest_neighbours": [{"element": "O", "count": 6, "mean_charge": -1.37, "in_the_perfect_crystal": -1.36}]}}}, "second_code": {"method": "Our DFT code repeated the stable states in r²SCAN as single points on VASP's structures and spins, with its own PAW files and its own energies of the elements. It then searched each for a lower electronic state, with the spin free and the atoms held. The structures, the band edges, any change in a larger supercell and any hydrogen-like estimate are taken from the first calculation, so those aren't checked.", "levels_above_valence_band": {"(+2/0)": {"VASP_eV": 0.82, "dft_eV": 0.86, "difference_as_percent_of_the_gap": 0.7}, "(0/−1)": {"VASP_eV": 3.99, "dft_eV": 4.01, "difference_as_percent_of_the_gap": 0.5}, "(−1/−2)": {"VASP_eV": 4.89, "dft_eV": 4.95, "difference_as_percent_of_the_gap": 1.0}, "(−2/−4)": {"VASP_eV": 5.55, "dft_eV": 5.57, "difference_as_percent_of_the_gap": 0.4}}, "formation_energy_from_the_elements_in_mid_gap": {"dft_eV": 1.89, "difference_as_percent": -15.1}, "search_by_charge": {"+2": "It found no state more than 0.05 eV lower.", "0": "It found no state more than 0.05 eV lower.", "−1": "It found no state more than 0.05 eV lower.", "−2": "It found no state more than 0.05 eV lower.", "−4": "It found no state more than 0.05 eV lower."}}, "g0w0": {"method": "Our DFT code ran G₀W₀ from r²SCAN, without spin–orbit coupling, on the host's own cell, with a k-mesh of 3×3×3, and on the defect's closed shells, with the supercell's 96 sites and one k-point. A closed shell's quasiparticle gives the level with the atoms held, and our own code corrects that for the cell's size, taking its charge as a point. VASP's energy of the relaxation that follows is added where an electron leaves, and subtracted where one arrives. A level that takes several electrons at once is the mean of its steps. These levels weren't converged in the cell's size or checked against measurements, and a d or f level can depend strongly on the functional from which G₀W₀ starts.", "host's_gap_eV": 6.01, "levels": {"(0/−1)": {"r²SCAN's_level_as_percent_of_HSE06's_gap": 70, "G₀W₀'s_level_above_its_valence_band_eV": 3.94, "as_percent_of_its_gap": 66, "steps": [{"from_charge": 0, "to_charge": -1, "G₀W₀'s_level_with_the_atoms_held_eV": 4.79, "r²SCAN's_relaxation_energy_eV": 0.88, "change_in_a_larger_supercell_eV": 0.02}]}}}}, "HSE06": {"method": {"name": "HSE06 supercell at one k-point, with the atoms relaxed from where r²SCAN left them after a search in PBEsol, and also from where the other hybrid did, and corrected for its size, with r²SCAN's changes of energy in a larger supercell of 192 atoms", "program": "Our DFT code, after the semilocal runs in VASP 6.6.1, with our own scripts for the search, the relaxations and the size correction", "known_error": "As it's run here, against 45 measured levels of 3d metals on a site (19 in Si or Ge), this method was 0.18 eV off on average, or 16% of the gap (101% at worst), where guessing mid-gap is 24% off. Any that it didn't find in the gap (7) count as at its edge. That missed our pass mark, since it often mistook the change from one guest to another. As it's run here, 30 levels of 3d metals were 0.18 eV from measured ones on average, or 21% of their mean depth. Any that it didn't find in the gap (5) count as at its edge. The tests of the method as it's run here weren't blind: the calculation, and our rules for which values count, were refined after results on those cases had been seen, though nothing was fitted to them."}, "values": {"host_band_gap_eV": 5.74, "stable_charges": [2, 0, -1, -2], "transition_levels": [{"charges": "+2/0", "above_valence_band_eV": 1.01, "below_conduction_band_eV": 4.73}, {"charges": "0/-1", "above_valence_band_eV": 3.71, "below_conduction_band_eV": 2.02}, {"charges": "-1/-2", "above_valence_band_eV": 5.1, "below_conduction_band_eV": 0.64}], "capture_of_a_carrier": {"charge_before": -1, "captures": "hole", "zero_phonon_line_eV": 3.71, "relaxation_energy_eV": 1.03, "mean_phonon_energy_meV": 70, "huang_rhys_factor": 14.8, "classical_barrier_to_nonradiative_capture_eV": 1.74, "emission_peak_if_radiative_eV": 2.68, "emission_width_at_300_K_eV": 0.68}, "further_charges_may_be_stable": true}}, "DD-RSH-CAM": {"method": {"name": "DD-RSH-CAM supercell at one k-point, with the atoms relaxed from where r²SCAN left them after a search in PBEsol, and also from where the other hybrid did, and corrected for its size, with r²SCAN's changes of energy in a larger supercell of 192 atoms", "program": "Our DFT code, after the semilocal runs in VASP 6.6.1, with our own scripts for the search, the relaxations and the size correction", "known_error": "As it's run here, against 42 measured levels of 3d metals on a site (19 in Si or Ge), this method was 0.23 eV off on average, or 19% of the gap (89% at worst), where guessing mid-gap is 24% off. Any that it didn't find in the gap (7) count as at its edge. That missed our pass mark, since it often mistook the change from one guest to another. It gave no value for 3 more. As it's run here, 27 levels of 3d metals were 0.44 eV from measured ones on average, or 51% of their mean depth. We count that as a miss. Any that it didn't find in the gap (7) count as at its edge. It gave no value for 3 more, which may be the harder ones. The tests of the method as it's run here weren't blind: the calculation, and our rules for which values count, were refined after results on those cases had been seen, though nothing was fitted to them."}, "values": {"host_band_gap_eV": 6.72, "stable_charges": [2, 0, -1, -2, -4], "further_charges_may_be_stable": true, "transition_levels": [{"charges": "+2/0", "above_valence_band_eV": 1.68, "below_conduction_band_eV": 5.04}, {"charges": "0/-1", "above_valence_band_eV": 4.15, "below_conduction_band_eV": 2.57}, {"charges": "-1/-2", "above_valence_band_eV": 5.74, "below_conduction_band_eV": 0.99}, {"charges": "-2/-4", "above_valence_band_eV": 6.51, "below_conduction_band_eV": 0.21}], "capture_of_a_carrier": {"charge_before": -1, "captures": "hole", "zero_phonon_line_eV": 4.15, "relaxation_energy_eV": 1.21, "mean_phonon_energy_meV": 69, "huang_rhys_factor": 17.6, "classical_barrier_to_nonradiative_capture_eV": 1.78, "emission_peak_if_radiative_eV": 2.94, "emission_width_at_300_K_eV": 0.73}}}}, "formation_energy_from_the_elements_in_mid_gap": {"about": "The guest comes from its element at 0 K, and any atom that it replaces returns to its own, so no compound limits their chemical potentials. The Fermi level is in the middle of HSE06's gap, and each method has its own lowest charge there. The elements have r²SCAN's structures and magnetic orders in each method, but for weak moments and moves worth under 0.05 eV, and any change that r²SCAN found in a larger supercell is added in each. Unless it's noted otherwise, the r²SCAN and rev-vdW-DF2 values are VASP's, shifted by our DFT code's difference from it on single points in r²SCAN. The HSE06 value comes from the same code and supercells as its levels, with no dispersion forces. The rev-vdW-DF2 value comes from single points in VASP on r²SCAN's structures and spins, at each charge within 0.5 eV of the lowest in r²SCAN. HSE06's and rev-vdW-DF2's formation energies haven't been checked against measurements. HSE06's value rests on elemental Hf and Ti, and a hybrid is poorly suited to a metal with partly filled d bands. The shift of VASP's values is 0.34 eV downwards.", "r²SCAN": {"program": "VASP, shifted towards our DFT code", "charge": 0, "energy_eV": 1.89}, "HSE06": {"program": "our DFT code", "charge": 0, "energy_eV": 1.86, "by_charge_with_fermi_level_at_valence_band_top_eV": {"+2": -0.16, "0": 1.86, "−1": 5.57, "−2": 10.67}}, "rev-vdW-DF2": {"program": "VASP, shifted towards our DFT code", "charge": 0, "energy_eV": 1.73}, "agreement": {"on_the_sign": "they agree", "spread_eV": 0.16, "spread_as_percent_of_the_mean_size": 9}}, "explaining_quantities": {"about": "These are for the first supercell, and the charges that came out stable, except those whose energy is only an estimate. Each functional relaxes from the last one's structure, and stops once it's predicted to gain under 8 meV more (16 in r²SCAN, after its first step), so distances may be a few hundredths of an Å off its own minimum, or still the last one's. One k-point can split bonds that should be equal, by as much as 6% for a soft centre in a narrow gap, and so a splitting of that size doesn't show a real distortion. A guest's move off its site may be false too. Orbitals are Kohn–Sham ones at the supercell's one k-point, which misses the band edges, and count from that functional's own valence-band top with no correction for the cell's charge, so they aren't transition levels. The nearest atoms needn't all be bonded.", "host_band_edges_on_r²SCAN's_structure_with_the_mean_potentials_aligned": {"r²SCAN": {"valence_band_top_eV": 0.0, "conduction_band_bottom_eV": 4.57}, "HSE06": {"valence_band_top_eV": -0.73, "conduction_band_bottom_eV": 4.98}}, "host_static_permittivity_in_r²SCAN_principal_values": [20.5, 24.6, 25.8], "r²SCAN": {"moments_and_shares": "within VASP's atomic spheres", "nearest_atoms_of_the_replaced_atom_Å": {"O": [2.03, 2.11, 2.13, 2.13, 2.14, 2.23, 2.25]}, "by_charge": {"+2": {"no_atom_moved_in_this_functional": true, "nearest_atoms_Å": {"O": [1.88, 1.94, 1.97, 2.02, 2.08, 2.18, 2.26]}, "guest_off_its_site_Å": 0.34, "largest_move_of_a_host_atom_Å": 0.96, "the_cell's_moment_μB": 0, "highest_filled_orbital": {"eV": -0.07, "percent_on_the_guest": 0}, "lowest_empty_orbital": {"eV": 3.1, "percent_on_the_guest": 52}}, "0": {"no_atom_moved_in_this_functional": true, "nearest_atoms_Å": {"O": [1.86, 2.03, 2.04, 2.05, 2.07, 2.25, 2.36]}, "guest_off_its_site_Å": 0.07, "largest_move_of_a_host_atom_Å": 0.14, "the_cell's_moment_μB": 0, "highest_filled_orbital": {"eV": -0.08, "percent_on_the_guest": 0}, "lowest_empty_orbital": {"eV": 3.34, "percent_on_the_guest": 85}}, "-1": {"nearest_atoms_Å": {"O": [2.0, 2.08, 2.12, 2.12, 2.19, 2.2, 2.4]}, "guest_off_its_site_Å": 0.07, "largest_move_of_a_host_atom_Å": 0.09, "the_cell's_moment_μB": 1, "moment_on_the_guest_μB": 0.87, "highest_filled_orbital": {"eV": 3.23, "percent_on_the_guest": 87}, "lowest_empty_orbital": {"eV": 3.93, "percent_on_the_guest": 84}}, "-2": {"nearest_atoms_Å": {"O": [2.12, 2.15, 2.16, 2.18, 2.22, 2.25, 2.38]}, "guest_off_its_site_Å": 0.06, "largest_move_of_a_host_atom_Å": 0.12, "the_cell's_moment_μB": 2, "moment_on_the_guest_μB": 1.44, "highest_filled_orbital": {"eV": 4.03, "percent_on_the_guest": 81}, "lowest_empty_orbital": {"eV": 4.6, "percent_on_the_guest": 1}}, "-4": {"is_settled": false, "nearest_atoms_Å": {"O": [2.11, 2.12, 2.13, 2.18, 2.27, 2.5], "Zr": [2.87]}, "guest_off_its_site_Å": 0.59, "largest_move_of_a_host_atom_Å": 0.75, "the_cell's_moment_μB": 2, "moment_on_the_guest_μB": 1.26, "highest_filled_orbital": {"eV": 3.99, "percent_on_the_guest": 66}, "lowest_empty_orbital": {"eV": 4.59, "percent_on_the_guest": 1}}}}, "HSE06": {"moments_and_shares": "Hirshfeld's and Voronoi's, in our DFT code", "nearest_atoms_of_the_replaced_atom_Å": {"O": [2.04, 2.12, 2.14, 2.14, 2.14, 2.23, 2.26]}, "by_charge": {"+2": {"nearest_atoms_Å": {"O": [1.94, 1.95, 2.0, 2.05, 2.21, 2.26]}, "guest_off_its_site_Å": 0.36, "largest_move_of_a_host_atom_Å": 1.0, "the_cell's_moment_μB": 0, "highest_filled_orbital": {"eV": -0.08, "percent_on_the_guest": 0}, "lowest_empty_orbital": {"eV": 4.75, "percent_on_the_guest": 73}}, "0": {"nearest_atoms_Å": {"O": [2.0, 2.03, 2.05, 2.06, 2.24, 2.39]}, "guest_off_its_site_Å": 0.08, "largest_move_of_a_host_atom_Å": 0.16, "the_cell's_moment_μB": 0, "highest_filled_orbital": {"eV": -0.09, "percent_on_the_guest": 0}, "lowest_empty_orbital": {"eV": 4.74, "percent_on_the_guest": 72}}, "-1": {"nearest_atoms_Å": {"O": [2.01, 2.09, 2.11, 2.12, 2.19, 2.19, 2.42]}, "guest_off_its_site_Å": 0.07, "largest_move_of_a_host_atom_Å": 0.08, "the_cell's_moment_μB": 1, "moment_on_the_guest_μB": 0.88, "highest_filled_orbital": {"eV": 2.69, "percent_on_the_guest": 78}, "lowest_empty_orbital": {"eV": 5.57, "percent_on_the_guest": 61}}, "-2": {"nearest_atoms_Å": {"O": [2.15, 2.19, 2.19, 2.21, 2.26, 2.26, 2.42]}, "guest_off_its_site_Å": 0.06, "largest_move_of_a_host_atom_Å": 0.13, "the_cell's_moment_μB": 2, "moment_on_the_guest_μB": 1.59, "highest_filled_orbital": {"eV": 4.26, "percent_on_the_guest": 75}, "lowest_empty_orbital": {"eV": 5.8, "percent_on_the_guest": 0}}}}, "DD-RSH-CAM": {"moments_and_shares": "Hirshfeld's and Voronoi's, in our DFT code", "nearest_atoms_of_the_replaced_atom_Å": {"O": [2.04, 2.11, 2.12, 2.12, 2.15, 2.24, 2.3]}, "by_charge": {"+2": {"nearest_atoms_Å": {"O": [1.84, 1.92, 1.95, 1.98, 2.01, 2.27, 2.28]}, "guest_off_its_site_Å": 0.37, "largest_move_of_a_host_atom_Å": 1.04, "the_cell's_moment_μB": 0, "highest_filled_orbital": {"eV": -0.07, "percent_on_the_guest": 0}, "lowest_empty_orbital": {"eV": 5.99, "percent_on_the_guest": 51}}, "0": {"nearest_atoms_Å": {"O": [1.83, 1.91, 2.02, 2.02, 2.03, 2.23, 2.7]}, "guest_off_its_site_Å": 0.18, "largest_move_of_a_host_atom_Å": 0.24, "the_cell's_moment_μB": 0, "highest_filled_orbital": {"eV": -0.08, "percent_on_the_guest": 0}, "lowest_empty_orbital": {"eV": 6.13, "percent_on_the_guest": 67}}, "-1": {"nearest_atoms_Å": {"O": [2.01, 2.09, 2.1, 2.12, 2.17, 2.2, 2.46]}, "guest_off_its_site_Å": 0.08, "largest_move_of_a_host_atom_Å": 0.09, "the_cell's_moment_μB": 1, "moment_on_the_guest_μB": 0.89, "highest_filled_orbital": {"eV": 2.13, "percent_on_the_guest": 77}, "lowest_empty_orbital": {"eV": 6.76, "percent_on_the_guest": 29}}, "-2": {"nearest_atoms_Å": {"O": [2.16, 2.19, 2.2, 2.24, 2.26, 2.28, 2.45]}, "guest_off_its_site_Å": 0.05, "largest_move_of_a_host_atom_Å": 0.14, "the_cell's_moment_μB": 2, "moment_on_the_guest_μB": 1.67, "highest_filled_orbital": {"eV": 4.18, "percent_on_the_guest": 79}, "lowest_empty_orbital": {"eV": 6.81, "percent_on_the_guest": 0}}, "-4": {"nearest_atoms_Å": {"O": [2.15, 2.16, 2.19, 2.2, 2.28, 2.49], "Zr": [2.91]}, "guest_off_its_site_Å": 0.52, "largest_move_of_a_host_atom_Å": 0.7, "the_cell's_moment_μB": 2, "moment_on_the_guest_μB": 1.57, "highest_filled_orbital": {"eV": 4.49, "percent_on_the_guest": 15}, "lowest_empty_orbital": {"eV": 6.78, "percent_on_the_guest": 0}}}}}, "structure": {"host": {"relaxed_in": "r²SCAN", "relaxed_by": "our DFT code", "cell": {"a": 5.051, "b": 5.078, "c": 5.266, "beta": 90.03}, "sites": [["Hf", "2a", 0.2324, 0, 0.032], ["Zr", "2a", 0.234, 0.501, 0.4687], ["O", "2a", 0.0368, 0.2497, 0.7328], ["O", "2a", 0.0386, 0.7501, 0.7708], ["O", "2a", 0.428, 0.1385, 0.3663], ["O", "2a", 0.4337, 0.6431, 0.1328]], "starting_structure": "an ordered model of a disordered alloy, made by putting other elements into a structure from the Materials Project or the Crystallography Open Database and relaxing it with the learned potential PET-OMat"}, "defect_in_r²SCAN": {"supercell_vectors_Å": [[-0.005, 0.0, 10.532], [10.099, 0.0, 5.265], [-0.002, 10.155, 5.266]], "the_16_nearest_atoms_from_the_guest_by_charge_Å": {"+2": [["O", -0.72, -1.1, -1.33], ["O", 1.65, 1.03, 0.01], ["O", -1.08, -1.09, 1.23], ["O", -1.04, 1.39, 1.03], ["O", 1.24, -1.6, 0.5], ["O", -0.64, 1.38, -1.56], ["O", 1.42, 0.93, 1.5], ["Hf", -2.09, -2.42, -0.35], ["O", 1.97, -1.55, -2.05], ["O", -3.03, 0.89, -0.87], ["Zr", 0.32, -2.36, 2.29], ["Zr", -2.06, 0.17, -2.66], ["Zr", -2.08, 0.19, 2.65], ["Hf", -2.03, 2.69, -0.34], ["Zr", 0.27, 2.79, 2.31], ["Hf", 2.97, -2.36, -0.34]], "0": [["O", 1.49, 0.71, -0.86], ["O", 0.96, -1.72, 0.48], ["O", 0.9, 0.68, 1.7], ["O", -0.99, -1.19, -1.34], ["O", -1.37, 1.24, 0.94], ["O", -1.42, -1.26, 1.21], ["O", -1.09, 1.31, -1.64], ["O", 1.68, -1.85, -2.13], ["Zr", -0.06, -2.51, 2.26], ["Zr", -0.05, 2.54, 2.25], ["Hf", -2.38, -2.49, -0.35], ["O", 0.97, 3.31, 0.5], ["Hf", -2.39, 2.54, -0.37], ["Zr", -2.41, 0.01, 2.58], ["Zr", -2.4, 0.03, -2.65], ["O", -3.45, 0.76, -0.91]], "-1": [["O", 1.6, 0.75, -0.93], ["O", 0.93, 0.73, 1.71], ["O", 1.02, -1.79, 0.51], ["O", -0.99, -1.21, -1.44], ["O", -1.44, 1.3, 1.01], ["O", -1.38, -1.24, 1.18], ["O", -1.08, 1.35, -1.66], ["O", 1.7, -1.83, -2.15], ["Zr", -0.02, -2.49, 2.23], ["Zr", -0.03, 2.55, 2.22], ["Hf", -2.35, -2.47, -0.39], ["Zr", -2.38, 0.04, 2.55], ["Hf", -2.36, 2.55, -0.38], ["O", 1.01, 3.34, 0.49], ["Zr", -2.37, 0.05, -2.67], ["O", -3.44, 0.78, -0.92]], "-2": [["O", 1.71, 0.79, -0.96], ["O", 1.05, -1.81, 0.5], ["O", 1.03, 0.8, 1.71], ["O", -0.97, -1.26, -1.49], ["O", -1.46, 1.31, 1.05], ["O", -1.43, -1.3, 1.15], ["O", -1.04, 1.35, -1.66], ["Zr", 0.02, -2.48, 2.19], ["O", 1.74, -1.83, -2.16], ["Zr", 0.03, 2.54, 2.19], ["Hf", -2.31, -2.48, -0.41], ["Zr", -2.32, 0.04, 2.54], ["Hf", -2.31, 2.54, -0.39], ["Zr", -2.32, 0.03, -2.67], ["O", 1.08, 3.38, 0.48], ["O", -3.4, 0.77, -0.93]], "-4, not settled": [["O", 1.14, 1.47, 1.0], ["O", 0.79, -1.96, -0.08], ["O", -1.69, -1.13, 0.65], ["O", 1.48, 0.78, -1.4], ["O", -1.59, 1.53, 0.54], ["O", -1.19, -1.06, -1.92], ["Zr", -0.18, -2.27, 1.74], ["Zr", 2.27, 0.05, 2.02], ["O", -1.35, 1.59, -2.22], ["Zr", -2.46, 0.2, 2.05], ["Zr", -0.23, 2.8, 1.72], ["Hf", 2.31, 2.52, -0.73], ["Hf", -2.52, -2.32, -0.87], ["O", 1.57, -1.73, -2.65], ["Hf", 2.52, -2.41, -0.88], ["O", 1.61, -1.85, 2.66]]}}}, "notes": {"on all the methods": ["Charges from +2 to −4 were calculated, in a supercell of 96 atoms whose images lie 10.5 Å apart. There, at one mean-value k-point, away from Γ, VASP relaxed 127 defect structures with PBEsol, and then, with r²SCAN, the best at each charge that the defect held. A relaxation stops, often at its first step in the second functional, once it is predicted to gain under 4 meV more in the first or 8 meV in the second (16 after its first step), and that gain is counted. One that runs out of steps may have up to 50 meV left. The size correction (after Kumagai and Oba) uses a static permittivity of 20 to 26 by axis. Of the structures in PBEsol, 48 began from random distortions, at charges of +2, 0, −1, −2, −3 and −4, and 31 of these came to no usable end. Where PBEsol left other forms near the best there, the lowest few were relaxed in r²SCAN too. Last, six in PBEsol began from the best structure of a nearby charge. That stage found no clearly lower state that is counted.", "An electron that might trap itself beside it wasn't sought.", "This Ti has no valence electron left to give once the defect's charge is 0, so at +2 the further holes are on the host's atoms.", "Only the nearest neighbours are listed, so longer bonds may be left out.", "Every value leaves out spin–orbit coupling, which in r²SCAN narrows the host's gap by 0.03 eV (1%).", "The host was relaxed with its symmetry kept. On a coarser k-mesh that both codes took, VASP's gap with the supercell's PAW files differs from our DFT code's in HSE06 by −0.027 eV (−0.5%), and in DD-RSH-CAM by −0.045 eV (−0.7%). The conduction-band bottom is set by our DFT code's gap, so depths below it from VASP's cells would change by as much against VASP's own.", "DD-RSH-CAM's share of exact exchange comes from the electronic permittivity in r²SCAN, and wasn't made self-consistent. Fitted to the screening in the random-phase approximation on r²SCAN's bands, its inverse range is 1.51 Å⁻¹.", "The search can still miss a lower structure. In 91 settled defects of a random sample, twelve further random starting structures at each charge that they held lowered the least energy at some Fermi level by over 0.1 eV in 11, in r²SCAN's first supercell. The median of those falls was 0.4 eV (17% of the gap), and the largest 1.9 eV. Counting unstable charges too, 27 of 424 states fell by over 0.1 eV. This record's values include no such further random structures.", "To scale any error here, 0.1 eV is 1.8% of this crystal's gap in HSE06. The tests and other runs of ours that the methods' notes cite mostly used earlier builds of the programs."], "on r²SCAN": ["Aligned by the mean electrostatic potential, HSE06's valence-band top lies 0.73 eV below r²SCAN's, and its conduction-band bottom 0.41 eV above r²SCAN's, whose gap is 4.57 eV with the supercell's settings. Unless it is said below, a deep level stays put while those edges move, so its depth changes by that edge's shift.", "With r²SCAN, VASP also relaxed the states that are stable or nearly so in a larger supercell, of 192 atoms whose images lie 14.3 Å apart, and corrected them likewise. That changed their energies by 0.00 eV at +2, +0.01 eV at +1 with the hole trapped, 0.00 eV at 0, +0.02 eV at −1, +0.05 eV at −2, +0.09 eV at −3 and +0.11 eV at −4. The results include those changes, while the structures and the relaxation that follows a capture are the first cell's. Any other charge takes the change of the nearest one that was repeated without a trapped carrier. Counting from the valence-band top, the first cell alone gave (+2/0) at 0.82 eV; (0/−1) at 3.97 eV; (−1/−2) at 4.86 eV; (−2/−4) at 5.51 eV.", "The level (+2/0) takes more than one electron at once (negative U), and there the charge +1 lies 0.19 eV higher with its hole self-trapped (and its self-interaction taken out). The level (−2/−4) takes more than one electron at once, but there the charge −3 lies 0.05 eV higher, so near that a negative U isn't shown.", "At a charge of 0, it has 7 O at 1.86 to 2.36 Å, where Hf had 7 O at 2.03 to 2.25 Å. At a charge of −1, with one unpaired electron and 92% of the atoms' spin on one Ti, it has 7 O at 2.00 to 2.40 Å, where Hf had 7 O at 2.03 to 2.25 Å. At a charge of +2, it has 7 O at 1.88 to 2.26 Å, where Hf had 7 O at 2.03 to 2.25 Å, and lies 0.3 Å off the site, and one O atom has moved 1.0 Å off its site, and two O have formed a bond of 1.50 Å. At a charge of −2, with two unpaired electrons and 81% of the atoms' spin on one Ti, it has 7 O at 2.12 to 2.38 Å, where Hf had 7 O at 2.03 to 2.25 Å. At a charge of −4, with two unpaired electrons and 75% of the atoms' spin on one Ti, it has 6 O at 2.11 to 2.50 Å, where Hf had 7 O at 2.03 to 2.25 Å (of which 1 O is now 3.04 Å away), and lies 0.6 Å off the site, and one O atom has moved 0.7 Å off its site.", "These energies put the crystal 19 meV per atom above its competing phases of other formulas, which is within the functional's error, so it is taken as level with them, which narrows the chemical potentials' range or fixes them.", "At a charge of −1 the defect can capture a hole from the valence-band top, which frees 3.99 eV. The atoms then move, by 1.5 amu^½ Å in mass-weighted distance, and give 0.89 eV to phonons, so the emission peaks at 3.10 eV. Of that relaxation, 0.30 eV is the correction for the cell's size, mostly for the ions' polarisation beyond it. The motion and its forces are only those within the cell. By the forces that set off that motion, the phonons' mean energy is 71 meV, and so the Huang–Rhys factor is 13. That makes the band 0.59 eV wide at half its height in the cold, and 0.63 eV at 300 K. The two states' parabolas cross 2.7 eV up, which is the classical barrier to capture without light. Any error in HSE06's gap passes into these energies. Stiff modes rule the phonons' mean energy, so the Huang–Rhys factor is a lower bound. This isn't the light of a transition within Ti's own d or f shells, which wasn't calculated. The hole is taken from its band's edge, though by this method it first traps itself in this crystal, by 0.58 eV, which would lower the zero-phonon line by as much. In our tests of an earlier version of this method in GaN, emission peaks were 0.15 to 0.9 eV too low, or 4 to 26% of its gap.", "Where Ti has a partly filled d or f shell, its levels are less sure, since r²SCAN misplaces such a shell. The spin isn't settled, since in the first supercell, with no unpaired electrons the charge of −4 lies only about 0.01 eV higher than with two. That near the conduction-band bottom, and at so high a charge, (−2/−4) may not lie in the gap at all, given the error of the correction for the cell's size.", "With the Fermi level at the valence-band top, the formation energy is −0.14 eV at a charge of +1. By these runs that charge is never stable.", "O₂ is taken as no richer than at 1000 K and 1 bar, and all else is at 0 K. With the Fermi level less than 0.57 eV above the valence-band top, or less than 1.23 eV below the conduction-band bottom, its energy is below zero, so it would form until it had pushed the Fermi level back.", "The level (−2/−4) lies inside r²SCAN's own conduction band, and would leave the gap if it moved with that edge to HSE06's. By this method, but for the move of the valence-band top to HSE06's, the last hole at a charge of +2 is bound hardly more deeply, if at all, than one that traps itself in the perfect crystal, which gains 0.58 eV with its self-interaction avoided. So it may belong or pass to the host, and that charge may not be stable. By this method, the last electron at a charge of −4 is bound hardly more deeply, if at all, than one that traps itself in the perfect crystal, which gains 0.38 eV with its self-interaction avoided. So it may belong or pass to the host, and that charge may not be stable. HSE06 often makes so wide a gap too narrow, by a few tenths of an eV or, in the widest, by over 2 eV, so levels may lie further from one edge or both than is given, and one just inside the true gap may be missed. The edges' error also passes into the formation energies of charged states, and of those with a shallow or localised carrier.", "At a charge of +2, some of the holes are in a bond between the host's own O atoms. In r²SCAN the lowest such bond that we found in the perfect crystal, calculated likewise, has its own level (+2/0) 0.51 eV above the valence-band top. To move two of the defect's holes into one far away would cost 0.62 eV at +2.", "The chemical potentials rest on energies at 0 K in r²SCAN, by our DFT code, of the elements, the host and any competing phases, each relaxed within its symmetry and searched for lower magnetic states in small cells. Those phases were picked from lists of known and predicted crystals by earlier calculations and learned potentials' estimates, so one may have been missed. Unmeasured cells that seem to be only the host with a little of the guest weren't counted.", "The formation energy depends only on the difference between the two chemical potentials, and other pairs may give the same."], "on HSE06": ["Our DFT code then relaxed the perfect cell and ten of the defect's structures in HSE06, on the same lattice. The perfect cell's atoms moved by up to 0.02 Å, which gained 0.13 eV, and the defect's structures were given the same moves beforehand. The valence-band top and the gap of 5.74 eV are HSE06's by our DFT code for the crystal's own cell, whose atoms were relaxed likewise, but on a k-mesh and with its symmetry kept. That widened the gap by 0.03 eV.", "At each structure's end our DFT code searched for a lower electronic state, with the net spin free. The atoms were held in that search, so it can miss a state that is lower only once they have moved. For the states that count it found none more than 0.03 eV lower.", "At a charge of 0 the defect was also relaxed from the structure and spin that it has in DD-RSH-CAM, which gave no clearly lower state that it holds tightly. At a charge of −3 the defect was also relaxed from the structure and spin that it has in DD-RSH-CAM, which gave no clearly lower state that it holds tightly.", "With r²SCAN, VASP also relaxed the states that are stable or nearly so in a larger supercell, of 192 atoms whose images lie 14.3 Å apart, and corrected them likewise. That changed their energies by 0.00 eV at +2, +0.01 eV at +1, 0.00 eV at 0, +0.02 eV at −1, +0.05 eV at −2, +0.09 eV at −3 and +0.11 eV at −4. HSE06 wasn't run in that cell, and its energies at those charges are given the same changes. Any other charge takes the change of the nearest one that was repeated without a trapped carrier. Where its own hole is spread and not trapped, that state takes the change of the one without it.", "As the Fermi level rises through the gap, the defect's charge goes from +2 to 0, then −1, then −2. (+2/0) lies 1.01 eV above the valence-band top and 4.73 eV below the conduction-band bottom. It takes more than one electron at once (negative U), and there the charge +1 lies 0.51 eV higher. (0/−1) lies 3.71 eV above the valence-band top and 2.02 eV below the conduction-band bottom. (−1/−2) lies 5.10 eV above the valence-band top and 0.64 eV below the conduction-band bottom.", "Counting from the valence-band top, the study from r²SCAN's energies, in HSE06's gap of 5.71 eV on r²SCAN's structure, has (+2/0) at 0.82 eV; (0/−1) at 3.99 eV; (−1/−2) at 4.89 eV; (−2/−4) at 5.55 eV.", "At a charge of −1, with one unpaired electron and 88% of the atoms' spin on one Ti, it has 7 O at 2.01 to 2.42 Å, where Hf had 7 O at 2.04 to 2.26 Å. At a charge of −2, with two unpaired electrons and 80% of the atoms' spin on one Ti, it has 7 O at 2.15 to 2.42 Å, where Hf had 7 O at 2.04 to 2.26 Å.", "The defect's own relaxation in HSE06 gained 0.09 eV at +2, 0.04 eV at +1, 0.03 eV at 0, 0.01 eV at −1, 0.04 eV at −2, 0.02 eV at −3 and 0.04 eV at −4.", "At a charge of −1 the defect can capture a hole from the valence-band top, which frees 3.71 eV. The atoms then move, by 1.6 amu^½ Å in mass-weighted distance, and give 1.03 eV to phonons, so the emission peaks at 2.68 eV. Of that relaxation, 0.31 eV is the correction for the cell's size, mostly for the ions' polarisation beyond it. The motion and its forces are only those within the cell. By the forces that set off that motion, the phonons' mean energy is 70 meV, and so the Huang–Rhys factor is 15. That makes the band 0.63 eV wide at half its height in the cold, and 0.68 eV at 300 K. The two states' parabolas cross 1.7 eV up, which is the classical barrier to capture without light. Any error in HSE06's gap passes into these energies. Stiff modes rule the phonons' mean energy, so the Huang–Rhys factor is a lower bound. This isn't the light of a transition within Ti's own d or f shells, which wasn't calculated. This hybrid's light, as it's calculated here, wasn't checked against measurement.", "Where Ti has a partly filled d or f shell, its levels are less sure, since its starting structures and spins come from semilocal functionals, and a hybrid too can misplace such a shell.", "In the study in r²SCAN, but for the move of the valence-band top to HSE06's, the last hole at a charge of +2 is bound hardly more deeply, if at all, than one that traps itself in the perfect crystal, which gains 0.58 eV with its self-interaction avoided. So it may belong or pass to the host, and that charge may not be stable. HSE06 often makes so wide a gap too narrow, by a few tenths of an eV or, in the widest, by over 2 eV, so levels may lie further from one edge or both than is given, and one just inside the true gap may be missed.", "The search didn't go past a charge of +2, at which two O are bonded to each other. Such a state can often take a further hole, so a higher charge may be stable.", "At a charge of +2, some of the holes are in a bond between the host's own O atoms. In HSE06 the lowest such bond that we found in the perfect crystal, calculated likewise, has its own level (+2/0) 0.65 eV above the valence-band top. To move two of the defect's holes into one far away would cost 0.72 eV at +2."], "on DD-RSH-CAM": ["Our DFT code then relaxed the perfect cell and ten of the defect's structures in DD-RSH-CAM, on the same lattice. The perfect cell's atoms moved by up to 0.06 Å, which gained 0.25 eV, and the defect's structures were given the same moves beforehand. The valence-band top and the gap of 6.72 eV are DD-RSH-CAM's by our DFT code for the crystal's own cell, whose atoms were relaxed likewise, but on a k-mesh and with its symmetry kept. That widened the gap by 0.06 eV. DD-RSH-CAM's share of exact exchange falls from 100% at short range to 20% at long range, which is the inverse of the crystal's electronic permittivity, and is half way between at 0.3 Å. Where a band edge is made of d levels whose shell isn't full, DD-RSH-CAM's gap can be far too wide: by 1 to 3 eV in the monoxides from MnO to NiO (Liu et al., 2020, J. Phys.: Condens. Matter 32, 015502). In our tests it is 0.7 eV too wide in TiO₂, whose shell is empty, and in LiCoO₂, whose cobalt has no moment, it is 6.5 eV where HSE06 gives 4.2.", "At each structure's end our DFT code searched for a lower electronic state, with the net spin free. The atoms were held in that search, so it can miss a state that is lower only once they have moved. For the states that count it found none more than 0.03 eV lower.", "At a charge of 0 the defect was also relaxed from the structure and spin that it has in HSE06, which gave no clearly lower state that it holds tightly. At a charge of −3 the defect was also relaxed from the structure and spin that it has in HSE06, which gave no clearly lower state that it holds tightly.", "With r²SCAN, VASP also relaxed the states that are stable or nearly so in a larger supercell, of 192 atoms whose images lie 14.3 Å apart, and corrected them likewise. That changed their energies by 0.00 eV at +2, +0.01 eV at +1, 0.00 eV at 0, +0.02 eV at −1, +0.05 eV at −2, +0.09 eV at −3 and +0.11 eV at −4. DD-RSH-CAM wasn't run in that cell, and its energies at those charges are given the same changes. Any other charge takes the change of the nearest one that was repeated without a trapped carrier. Where its own hole is spread and not trapped, that state takes the change of the one without it.", "As the Fermi level rises through the gap, the defect's charge goes from +2 to 0, then −1, then −2, then −4. (+2/0) lies 1.68 eV above the valence-band top and 5.04 eV below the conduction-band bottom. It takes more than one electron at once (negative U), and there the charge +1 lies 0.42 eV higher. (0/−1) lies 4.15 eV above the valence-band top and 2.57 eV below the conduction-band bottom. (−1/−2) lies 5.74 eV above the valence-band top and 0.99 eV below the conduction-band bottom. (−2/−4) lies 6.51 eV above the valence-band top and 0.21 eV below the conduction-band bottom. It takes more than one electron at once, but there the charge −3 lies 0.00 eV higher, so near that a negative U isn't shown.", "Counting from the valence-band top, the study from r²SCAN's energies, in HSE06's gap of 5.7 eV, has (+2/0) at 0.82 eV; (0/−1) at 3.99 eV; (−1/−2) at 4.89 eV; (−2/−4) at 5.55 eV. That puts (+2/0) 4.89 eV, (0/−1) 1.72 eV, (−1/−2) 0.82 eV and (−2/−4) 0.16 eV below HSE06's conduction-band bottom.", "At a charge of −1, with one unpaired electron and 90% of the atoms' spin on one Ti, it has 7 O at 2.01 to 2.46 Å, where Hf had 7 O at 2.04 to 2.30 Å. At a charge of +2, it has 7 O at 1.84 to 2.28 Å, where Hf had 7 O at 2.04 to 2.30 Å, and lies 0.4 Å off the site, and one O atom has moved 1.0 Å off its site, and two O have formed a bond of 1.43 Å. At a charge of −2, with two unpaired electrons and 84% of the atoms' spin on one Ti, it has 7 O at 2.16 to 2.45 Å, where Hf had 7 O at 2.04 to 2.30 Å. At a charge of −4, with two unpaired electrons and 78% of the atoms' spin on one Ti, it has 6 O at 2.15 to 2.49 Å, where Hf had 7 O at 2.04 to 2.30 Å (of which 1 O is now 3.04 Å away), and lies 0.5 Å off the site, and one O atom has moved 0.7 Å off its site.", "The defect's own relaxation in DD-RSH-CAM gained 0.14 eV at +2, 0.07 eV at +1, 0.10 eV at 0, 0.01 eV at −1, 0.08 eV at −2, 0.15 eV at −3 and 0.12 eV at −4.", "At a charge of −1 the defect can capture a hole from the valence-band top, which frees 4.15 eV. The atoms then move, by 2.5 amu^½ Å in mass-weighted distance, and give 1.21 eV to phonons, so the emission peaks at 2.94 eV. Of that relaxation, 0.32 eV is the correction for the cell's size, mostly for the ions' polarisation beyond it. The motion and its forces are only those within the cell. By the forces that set off that motion, the phonons' mean energy is 69 meV, and so the Huang–Rhys factor is 18. That makes the band 0.68 eV wide at half its height in the cold, and 0.73 eV at 300 K. The two states' parabolas cross 1.8 eV up, which is the classical barrier to capture without light. Any error in DD-RSH-CAM's gap passes into these energies. Stiff modes rule the phonons' mean energy, so the Huang–Rhys factor is a lower bound. This isn't the light of a transition within Ti's own d or f shells, which wasn't calculated. This hybrid's light, as it's calculated here, wasn't checked against measurement.", "Where Ti has a partly filled d or f shell, its levels are less sure, since its starting structures and spins come from semilocal functionals, and a hybrid too can misplace such a shell. That near the conduction-band bottom, and at so high a charge, (−2/−4) may not lie in the gap at all, given the error of the correction for the cell's size.", "In the study in r²SCAN, but for the move of the valence-band top to HSE06's, the last hole at a charge of +2 is bound hardly more deeply, if at all, than one that traps itself in the perfect crystal, which gains 0.58 eV with its self-interaction avoided. So it may belong or pass to the host, and that charge may not be stable. In the study in r²SCAN, the last electron at a charge of −4 is bound hardly more deeply, if at all, than one that traps itself in the perfect crystal, which gains 0.38 eV with its self-interaction avoided. So it may belong or pass to the host, and that charge may not be stable.", "At a charge of +2, some of the holes are in a bond between the host's own O atoms. In DD-RSH-CAM the lowest such bond that we found in the perfect crystal, calculated likewise, has its own level (+2/0) 1.34 eV above the valence-band top. To move two of the defect's holes into one far away would cost 0.67 eV at +2."]}, "run_times": ["HSE06 single point, with a search for lower states, in our DFT code, 2 runs (96 atoms): 667 to 774 s each on 8 vCPUs (AMD EPYC, Intel Xeon).", "HSE06 relaxation, with a search for lower states, in our DFT code, 11 runs (96 atoms): 505 to 6,630 s each on 8 vCPUs (AMD EPYC, Intel Xeon).", "HSE06 band edges of the host in our DFT code (12 atoms): 17 s on 16 vCPUs (AMD EPYC).", "HSE06 relaxation of the host's own cell in our DFT code (12 atoms): 60 s on 8 vCPUs (Intel Xeon).", "HSE06 band edges of the host in our DFT code (12 atoms): 54 s on 8 vCPUs (Intel Xeon).", "DD-RSH-CAM single point, with a search for lower states, in our DFT code, 2 runs (96 atoms): 570 to 1,252 s each on 8 vCPUs (AMD EPYC).", "DD-RSH-CAM relaxation, with a search for lower states, in our DFT code, 11 runs (96 atoms): 1,147 to 7,677 s each on 8 vCPUs (AMD EPYC, Intel Xeon).", "DD-RSH-CAM band edges of the host in our DFT code (12 atoms): 31 s on 16 vCPUs (AMD EPYC).", "DD-RSH-CAM relaxation of the host's own cell in our DFT code (12 atoms): 119 s on 8 vCPUs (AMD EPYC).", "DD-RSH-CAM band edges of the host in our DFT code (12 atoms): 67 s on 8 vCPUs (AMD EPYC).", "HSE06 single point of a reference in our DFT code, 2 runs (2 atoms): 37 to 61 s each on 8 vCPUs (AMD EPYC).", "r²SCAN single point, with a search for lower states, in our DFT code, 6 runs (96 atoms): 56 to 458 s each on 8 vCPUs (AMD EPYC, Intel Xeon).", "r²SCAN single point of a reference in our DFT code, 2 runs (2 atoms): 6 to 7 s each on 8 vCPUs (AMD EPYC).", "G₀W₀ of the host in our DFT code (12 atoms): 27 s on 16 vCPUs (AMD EPYC).", "G₀W₀ of a doped supercell in our DFT code (96 atoms): 117 s on 16 vCPUs (AMD EPYC)."]}